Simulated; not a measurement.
{"formula": "EuI3O9", "space_group": "P2_1/c", "property": "Bader charges", "method": {"name": "r²SCAN, with Bader's analysis of the density", "program": "our DFT code", "known_error": "In our tests on over 100 crystals, our DFT code's and VASP's mean charges of an element differed by 0.01 e in the median, and by about 0.3 e at most, in perchlorates, where our DFT code's match a calculation with all the electrons."}, "notes": ["Sites are numbered by element in the order of the structure's list, and are given only where an element's atoms differ by 0.05 e or more.", "A Bader charge is not an oxidation state: in a salt it's usually smaller, and in an alloy it also counts how the atoms share the space.", "Our own script averages the atoms' charges, and gives any maximum of the density on a bond between two like atoms of a non-metal or metalloid to those atoms.", "The values leave out spin–orbit coupling.", "The remaining notes are on the crystal's structure and ground state.", "r²SCAN puts Eu's filled 4f levels too high, which narrows the gap of a compound of divalent Eu or closes it, and its volume can be 5% too small. It also binds trivalent Eu too weakly, by about 0.6 eV for each Eu atom beyond its usual error, in our test against measurement.", "Beside the open 4f shell of trivalent Ce, Eu or Yb, the gap in r²SCAN usually opens at the 4f levels, and was 4 to 8 times too narrow in our tests on five oxides.", "r²SCAN can choose the wrong magnetic order, or give one to a crystal that really has none."], "caution": "The crystal's structure or ground state is in some doubt; see the notes after the results.", "structure": {"cell": {"a": 8.784, "b": 5.913, "c": 16.7, "beta": 114.64}, "sites": [["Eu", "4e", 0.1385, 0.2295, 0.098], ["I", "4e", 0.0698, 0.1836, 0.3506], ["I", "4e", 0.3587, 0.6419, 0.5221], ["I", "4e", 0.4176, 0.5962, 0.8001], ["O", "4e", 0.0638, 0.0575, 0.702], ["O", "4e", 0.0964, 0.6086, 0.6705], ["O", "4e", 0.0948, 0.088, 0.4594], ["O", "4e", 0.1319, 0.594, 0.4898], ["O", "4e", 0.3347, 0.5941, 0.8833], ["O", "4e", 0.3449, 0.1821, 0.2555], ["O", "4e", 0.3603, 0.0876, 0.9469], ["O", "4e", 0.3662, 0.0061, 0.6323], ["O", "4e", 0.4016, 0.0266, 0.1201]], "relaxed_in": "r²SCAN", "starting_structure": "a calculated one from the Materials Project"}, "values": {"mean_charges_e": {"Eu": 2.23, "I": 2.72, "O": -1.15}, "charges_of_unlike_sites_e": {"I1": 2.73, "I2": 2.75, "I3": 2.69, "O1": -1.15, "O2": -1.17, "O3": -1.17, "O4": -1.2, "O5": -1.14, "O6": -1.13, "O7": -1.12, "O8": -1.15, "O9": -1.16}, "mean_basin_volumes_Å3": {"Eu": 14.8, "I": 16.1, "O": 14.9}}, "ground_state": {"method": "r²SCAN", "program": "our DFT code", "energy_above_hull_meV_per_atom": 0, "magnetic_order": "ferromagnetic", "kind_of_order_is_decided_in_this_method": false}, "notes_on_the_results": {"notes": ["The remaining notes are on the crystal's structure and ground state.", "Its Eu has a moment of about 6 μB, which marks it as trivalent, or nearly so. The real trivalent ion has no moment in its ground state, since its orbital moment, which is left out here, cancels its spin. r²SCAN also puts its one empty majority-spin 4f level at or just above the Fermi level, which closes any real gap or makes it far too narrow.", "The magnetic order is undecided, since the lowest states are too close to rank with confidence.", "The ground state's band edges weren't searched for again with spin–orbit coupling, so its gap with that may be too wide."]}, "run_times": {"this_property": ["Our DFT code, r²SCAN single point with Bader charges (52 atoms, 60 k-points, spin-polarised): 4.5 min on 16 vCPUs (AMD EPYC)."]}}